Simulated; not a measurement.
{"series": "Scattering at CoSi2(100), ending in Si, with adsorbed oxygen", "what_changes": "its amount", "about": "These values are gathered from the members' own records, and the series may have further members that aren't given here. A pair of members is compared in the methods that have both. The methods disagree on it if two put it in opposite orders, each by more than any stated margin, and it's otherwise too close to tell if one is within that margin. Signs are counted likewise. A percentage is null where the mean size is within the margin. Agreement between methods doesn't show that they're right.", "quantities": [{"quantity": "drift_lost", "methods_and_checks": ["Plane-wave PAW DFT in the DFT code gave the probabilities with which the face reflects each Bloch state at the Fermi level of a half-infinite crystal into each other one. Boltzmann's equation then gave what that costs a current along the face, with the crystal's own band velocities and one mean free path for all states. Nothing is fitted. Structures were relaxed in r²SCAN (with rVV10 under a sheet), in cells about 1 nm wide, but for steps and ordered layers. A learned potential first relaxed any defects and roughness, and annealed or melted any cover that was laid at random, which may have ordered. All methods share those structures. Faces and their endings were chosen by their geometry, and not by their energies. drift_lost is 0 for a face that keeps every electron's velocity along it, and 1 for a diffuse one, and it passes 1 where electrons are turned back. One minus it is the specularity that gives a thick film the same resistivity under Fuchs' boundary condition on this crystal's own Fermi surface. That isn't the one that the free-electron formula would fit, nor the share that keeps its wavevector. The added resistivity times the thickness is for one such face on a film that is much thicker than the mean free path, and doesn't depend on that path. Both are means over the current's directions in the face, unless one is named. A point defect's cross-section is the rise in drift_lost over the flat bare face's, times the area for each defect. The atoms are frozen. Left out are roughness on scales beyond the cell, any conduction by surface states or by a covering layer itself, collisions while an electron lingers at the face, and a thin film's own quantised bands. This method missed its lab check. The main method differed from 14 measured rises in resistivity of thin single-crystal films, of 6 elemental metals, by a factor of 1.8 on average (all too low), with a guessed roughness or cover and the other face diffuse. In the one magnet it was over fourfold too low. It differed from 12 measured effects of covering or roughening a face by a factor of 2.0 on average, and on differences between one metal's covers did hardly better than predicting none. Nearly all of those measurements are from one laboratory. No compound has a firm check. Earlier calculations of scattering at faces missed too. For adsorbates in eight small cells, a cutoff of 570 eV, a thicker slab and a denser self-consistent mesh each moved drift_lost by at most 1.5%, four times the summed k-points by at most 3% (but one bare face's by 7%), and a deeper and finer relaxation by at most 6%. Cells 1.5 times as wide moved it by at most 3% for four rough faces and by +13% for an oxidised one, and raised four lone adsorbates' cross-sections by 0 to 23%. A smearing of 0.2 eV can itself change a face's reflections. Quantum wave packets, in tight-binding models fitted to DFT, were run on wide unrelaxed films 4 to 10 nm thick, with a lifetime of 15 fs. Their rise over the bulk's resistivity was the following multiple of this model's for the same finite film: 1.07 to 1.4 for rough Cu(111) and Cu(100), 1.4 to 1.6 for rough Rh(111), 1.6 to 2.4 for rough Mo(100), 0.8 to 0.9 for flat Cu(111), 1.2 to 1.3 for flat Rh(111), and 1.6 to 1.9 for flat Mo(100). On flat Cu(100) they gave a rise of 2 to 4%, where this model gives under 0.5%."], "members": [{"member": "flat and bare", "note": "In this cell the flat bare face is reconstructed, with its outermost atoms 0.23 Å rms off the crystal's period. It may differ in another cell or when warm.", "r²SCAN": 0.634, "PBEsol": 0.637, "LAK": 0.641}, {"member": "one adsorbed O in the cell", "note": "It has one in each 113 Å². In this cell the flat bare face is reconstructed, with its outermost atoms 0.23 Å rms off the crystal's period. It may differ in another cell or when warm.", "r²SCAN": 0.639, "PBEsol": 0.643, "LAK": 0.646}, {"member": "about 8 O atoms on each nm², laid at random and annealed", "note": "In this cell the flat bare face is reconstructed, with its outermost atoms 0.23 Å rms off the crystal's period. It may differ in another cell or when warm.", "r²SCAN": 0.768, "PBEsol": 0.796, "LAK": 0.753}, {"member": "about 16 O atoms on each nm², laid at random and annealed", "note": "In this cell the flat bare face is reconstructed, with its outermost atoms 0.23 Å rms off the crystal's period. It may differ in another cell or when warm.", "r²SCAN": 0.788, "PBEsol": 0.812, "LAK": 0.774}], "agreement": {"margin": 0.02, "all methods": {"on_each_member's_sign": {"agree": 4, "disagree": 0}, "on_each_pair's_order": {"agree": 4, "disagree": 0, "too_close_to_tell": 2}}, "PBEsol against r²SCAN": {"on_each_member's_sign": {"agree": 4, "disagree": 0}, "on_each_pair's_order": {"agree": 4, "disagree": 0, "too_close_to_tell": 2}, "mean_difference": 0.0148, "mean_absolute_difference_as_percent_of_the_mean_size": 2.1, "mean_absolute_difference_in_changes_between_members_as_percent_of_their_mean_size": 16.1}, "LAK against r²SCAN": {"on_each_member's_sign": {"agree": 4, "disagree": 0}, "on_each_pair's_order": {"agree": 4, "disagree": 0, "too_close_to_tell": 2}, "mean_difference": -0.00375, "mean_absolute_difference_as_percent_of_the_mean_size": 1.5, "mean_absolute_difference_in_changes_between_members_as_percent_of_their_mean_size": 14.7}}}]}